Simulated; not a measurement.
{"film": "CuAl2", "face": "θ-CuAl₂(001)", "precursor": "Cu(hfac)(vtms)", "co_reactants": ["Al(N(CH3)2)3", "H2"], "abbreviations": {"vtms": "vinyltrimethylsilane, SiC5H12", "Hhfac": "hexafluoroacetylacetone (enol), C5H2O2F6", "hfac": "hexafluoroacetylacetonate, C5HO2F6"}, "about": "A calculated cycle of thermal atomic layer deposition (ALD), in growth on one face of the film itself, so it says nothing of nucleation on another material. Its values are calculated, and use a measurement only where they say so. The precursor and the process may never have been tried, and volatility wasn't calculated. * marks an adsorbed species, (g) a gas and (s) a solid. Formulas show which atoms are joined, and no multiple bonds.", "caveat": "In rev-vdW-DF2's tests of this slab with Cl, CO and an adatom, a finer k-mesh than the energies' moved an energy of adsorption by up to 0.07 eV (5.8%), a wider cell (where the site was the same) by 0.02 eV (1.8%), and more held layers by 0.10 eV (8.0%), where the percentages are of those energies' mean size. The film is taken to be this form of the crystal, though it may grow in another, or be amorphous.", "series": ["Thermal ALD on θ-CuAl₂(001) with Al(N(CH3)2)3 and then H2, in which the metal's precursor changes", "Thermal ALD on θ-CuAl₂(001) from Cu(hfac)(vtms), in which the co-reactant changes", "Thermal ALD from Cu(hfac)(vtms) and Al(N(CH3)2)3 and then H2, in which the film or its face changes"], "conditions": "Cu(hfac)(vtms) at 10 Pa for 2 s, then Al(N(CH3)2)3 at 100 Pa for 10 s, then H2 at 100 Pa for 10 s, each followed by 5 s in vacuum. Single Al(N(CH3)2)3 units are in equilibrium with larger molecules, which are taken to land as such units with no barrier.", "method": {"slab": "The slab was cut from the crystal at rev-vdW-DF2's lattice (a = 6.044, c = 4.870 Å), and is 7.1 Å thick, with its lowest 55% of atoms held and Al outermost. In rev-vdW-DF2 it had the lowest surface energy of 29 endings of 9 low-index faces that aren't polar, each in its smallest cell, at chemical potentials midway between those of the film's equilibria with its two neighbouring solids.", "dft": "Plane-wave PAW DFT in our DFT code. Each adsorbed fragment and each step was calculated alone on a slab about 11 to 14 Å wide. Learned potentials proposed poses and paths, and rev-vdW-DF2 gave the structures and the adsorbates' harmonic vibrations. r²SCAN+rVV10, optB88-vdW and RPBE are single points on those. optB88-vdW is close kin to rev-vdW-DF2, so their agreement shows little. RPBE has no dispersion, and can leave a molecule unbound on those structures, which acts as a false barrier to its landing, so its kinetics means little for bulky precursors.", "network": "The steps were listed by rule: the loss of each ligand, the scissions of small fragments, chosen transfers of H and of ligands, and the ways to volatile products. A step outside that list may be faster. A metal complex or silane that any of our cycles doses is taken only in the pose in which it lands, even where a step makes it on the face. Some have a form that is lower by 0.2 to about 2 eV, so such a step can be far too slow. A larger ligand breaks down only by the one or two routes that a rough search with the learned potential PET-MAD found easiest, and takes H in one order. That choice matters: for one Ru precursor, adding other cycles' carbon fragments cut the growth 7 to 600 times, and the precursor's own deposition thousands of times. The co-reactant by itself runs on all this cycle's steps, which depend on the precursor's ligands, so its own deposit, and whether growth counts as self-limited, can differ greatly between cycles on one face.", "rates": "Harmonic transition-state theory, on the adsorbates' own modes less a saddle's lowest, with those under 50 cm⁻¹ raised to that, and ideal gases with their full entropy. There's no tunnelling, and equivalent paths count once. Diffusion and a molecule's landing in its adsorbed state are assumed to have no barrier. An atom joins or leaves a solid, with no barrier, as a bare adatom. On a flat face a lone one usually lies well above the solid, so the last ligand may leave more easily at a real step or island. A metal atom can also do so with one of the face's O, as at a kink, and in a further run with one halogen. Either can give etching, which may or may not be real. Where DFT's layers of a compound film's own elements, or of Al or Zn, gather into islands, atoms also pass straight between those and the solids, which can speed etching as well as growth, though a step's values are a lone adatom's. Other atoms first have to leave theirs.", "simulation": "Our own mean-field rate equations, with 15 sites a nm² and nothing fitted to measurements, ran from the clean face for up to 100 cycles. Residues can go on building up for thousands, so even a growth that isn't marked as still changing may later fall, or stop. By-products never return, one with a metal, Si or B but no C or H leaves no faster than its vapour pressure in that functional allows (where it isn't also a reactant, and the calculated solids and 100 Pa of O2 can make it up; RPBE's is often many powers of ten above the others', and can give false etching), and the face keeps its structure. In a cycle, residues stay on top and block the face, and a solid that their chemical potentials favour is only noted. The precursor was also run by itself, on the steps that all its cycles on this face share, and once more with its metal's carbides, nitrides, oxides and phosphides free to grow and one atomic layer of the film within reach. Any carbon of its own can also become graphite, with no barrier, in a third such run, and in no other. In those three its own O, and its N except on a nitride, are crowded as its other fragments are. No other solid has a surface of its own, so the model can miss the growth of an oxide that ends a real window. The cycles ended sooner only where they repeated exactly, or were very slow to integrate. Any others are marked as still changing if their deposit varied by over 5% plus 0.005 atoms a nm² in the last 30, unless they swing. A swing's mean can depend on the time steps. The metal and each calculated compound of the film's two elements can grow, with no barrier to nucleation or to mixing, though a bare metal atom reaches a compound only through its pure solid, and one atomic layer of the earlier film can react in each cycle, or in the whole of a reactant's run by itself. Many windows rest on that depth. Bare foreign adatoms that are under 1e-20 a site name no solid, unless the face also holds islands of them, or bare carbon chains.", "crowding": "A fragment's binding weakens as in DFT's layers of it, or of one with the same two or more atoms other than H, and steeply beyond the densest, which a small cell can make too sharp for a large ligand. Any other, and NH3, is raised by the layer's spreading pressure times its van der Waals footprint, and if it's volatile by at most its binding. Any attraction in DFT's layers is left out, unless single atoms gather into islands. A gas with a calculated vapour pressure counts as volatile above 1e-4 Pa, a sharp switch that can itself start or stop the growth. Only this cycle's own layers lend their curves, so another cycle on this face may crowd the same fragment differently. A molecule that may lie on top of the layer takes almost no room, so one that evaporates slowly can pile up past a layer. A metal complex's saddle is raised as its reactants are, and any other by the mean of its two sides. There are no hydrogen bonds between unlike species, so NH3 and H2O are hindered too much. In 5678 of our rev-vdW-DF2 calculations of a fragment or a saddle in a layer of another, made after this rule was chosen, the mean rise was 0.52 eV, and 0.80 eV by this rule, whose mean error was 0.50 eV (77% of the rises' mean size). 40% of those layers were of O, CO, Cl or F, and 75% on pure metals. A full layer can jam, since a step's products need their whole size in it, which can give a false lack of growth. Growth can be very sensitive to those sizes: making one residue 7% smaller cut one cycle's a hundredfold, and giving fragments that differ only in H their own sizes, in place of one, moved some onsets by over 200 K, in several functionals alike. The model also assumes that H crowds only H, that bare metal atoms crowd only each other, that a co-reactant's own O, N, halogen, Si, B, Al or Zn species crowd only each other (but for O beside a halide or oxide precursor), and that all the rest crowd each other. In DFT's layers those groups do crowd each other. The assumption stands in for a real layer's defects and for reactions on top of it, so the groups' amounts can add up to more than a real face holds. One further run has a single group. Where a layer was calculated in two cells, and its lone fragment binds more strongly in the wider one than in the narrower, that gain is left out, as is any smaller repulsion."}, "checks_against_measurements": ["This model missed our pass mark against published processes (70% of each outcome right, and temperatures within 50 K, better than guessing their median and 75% in order). So did an earlier version, whose cases guided its changes. It ran at its own doses, on flat faces, and is fitted to no case, but wasn't built blind to any. Growth counted, self-limited or not, at any temperature that the paper tried, unless one foreign solid stayed favoured. The figures are rev-vdW-DF2's. Its new cases are too few for a pass. Of 6 processes that grew the metal, it grew it in 3, but all of those are just old cases with one more dose. In 6 that grew an oxide or a nitride, it grew no metal, but nothing else either. For 7 precursors, its temperatures of decomposition were a mean 219 K from the published ones (42% of the absolute temperature; +162 K with its sign), or 120 K (23%; +40 K) if their carbon can become graphite, against 85 K for guessing their median. Many of the published ones are only upper bounds, and one is disputed. On the old cases, which are no test of the changes, it grew the metal in 19 of the 24 that did (RPBE in 4, and rev-vdW-DF2 in 2 if every adsorbate crowds every other), and wrongly in 3 of the 11 that didn't. It was off by 78 K (16%; +58 K) in 18 lowest reported temperatures of growth, against 47 K for guessing, and by 267 K (50%; +255 K) in 8 of decomposition, or 126 K (24%; +37 K) with graphite, against 86 K. Temperatures outside 50 to 650 °C count as those ends, and without graphite 9 of the 15 precursors didn't decompose below 650 °C. Most of the processes that grew the metal burn the ligands of Ru, Rh or Ir, and none confirms the model's growth from a chloride, or of a silicide or an aluminide.", "Against the tabulated enthalpies of 26 whole reactions of 12 precursors (halides, carbonyls and RuO₄), for each molecule of precursor, the mean absolute error was 1.57 eV (47% of the mean size) in rev-vdW-DF2, 1.59 (47%) in r²SCAN+rVV10, 1.94 (57%) in optB88-vdW and 1.76 (52%) in RPBE. Every one was too far uphill in every method, so the methods' spread doesn't show this error. VASP repeated three of them in all but RPBE, and was a further 0.05 to 0.36 eV uphill (2% to 13% of the error). In rev-vdW-DF2, 93 differences between them of over 0.3 eV (5.1 on average) were 15% off, and 95% had the right sign. So rev-vdW-DF2 missed our pass mark (0.5 eV and 15%). For 3 that burn two precursors' ligands, the mean absolute error was 5.53 eV (8.9% of the mean size) in rev-vdW-DF2, 4.46 (7.1%) in r²SCAN+rVV10, 5.67 (9.1%) in optB88-vdW and 4.88 (7.8%) in RPBE. So rev-vdW-DF2 missed our pass mark (the same).", "Against 15 barriers of small molecules on Ru, Rh, Ir and NiAl, derived from measurements (three are those of functionals that match molecular beams, one of them RPBE), the mean absolute error was 0.41 eV (46% of the mean size) in rev-vdW-DF2, 0.50 (55%) in r²SCAN+rVV10, 0.35 (39%) in optB88-vdW and 0.16 (18%) in RPBE. On average rev-vdW-DF2 put the 7 from the gas 0.56 eV (77%) too low, the 5 splittings on the surface 0.29 eV (31%) too low and the 3 recombinations 0.28 eV (22%) too high. In rev-vdW-DF2, 29 differences between them of over 0.2 eV (0.87 on average) were 58% off, and 86% had the right sign. So rev-vdW-DF2 missed our pass mark (0.2 eV and 25%, with differences under 50% off and 85% right in sign). RPBE met it. Trends between faces are barely tested. No measured case had a halogen, a precursor or a large ligand, or was on Mo or a silicide.", "Against 9 binding energies of H, O and small molecules on Ru, Rh and Ir, derived from measurements, the mean absolute error was 0.33 eV (29% of the mean size) in rev-vdW-DF2, 0.49 (43%) in r²SCAN+rVV10, 0.33 (29%) in optB88-vdW and 0.29 (25%) in RPBE. In rev-vdW-DF2, all of them were too strong. RPBE's error is mostly that of NH₃ and two alkanes, which it binds too weakly or not at all. In rev-vdW-DF2, 7 differences between them of over 0.2 eV (0.61 on average) were 25% off, and 100% had the right sign. So rev-vdW-DF2 missed our pass mark (0.2 eV and 25%, with differences under 50% off and 85% right in sign). Trends between faces are barely tested. No measured case had a halogen, a precursor or a large ligand, or was on Mo or a compound."], "this_network": {"fragments": 119, "steps": {"with a saddle": 173, "with an estimated top": 3, "dropped, since a fragment of theirs falls apart by itself": 2}, "layers": 23}, "how_steps_are_given": "Each functional's list is the reaction energy and the barrier (electronic, in eV), and log10 of the rate constant per second at 200, 300 and 400 °C. All are for the bare face, and count from reactants that lie apart, so crowding changes them. A rate is the constant times each reactant's coverage, and a landing's is for one site at its dose's pressure. The bonds and the prefactor are rev-vdW-DF2's, and the prefactor goes with the electronic barrier at 300 °C. The lists of fastest steps rank only scissions, chosen transfers and desorption, and not additions or most other reverse steps, which may be faster.", "cycle": {"simulation": "rev-vdW-DF2's at 400 °C", "outcome": "no growth of CuAl2, with solid Al2O3 favoured", "route": "A closed route for one unit of film, which doesn't run at any useful rate. It's pieced together from the commonest steps in any of that simulation's cycles, with a preference for taking up a co-reactant and for ordinary by-products.", "net": {"reaction": "Cu(hfac)(vtms)(g) + 3/2 [Al(N(CH3)2)3]2(g) + 7/2 H2(g) → CuAl2(s) + Al(N(CH3)2)2(hfac)(g) + vtms(g) + 7 HN(CH3)2(g)", "electronic energy, and free energy at 200, 300 and 400 °C with each gas at 1 bar, in eV": {"rev-vdW-DF2": [2.1, -0.66, -1.32, -1.97], "r²SCAN+rVV10": [2.19, -0.56, -1.23, -1.87], "optB88-vdW": [2.95, 0.19, -0.48, -1.12], "RPBE": [-0.59, -3.35, -4.01, -4.66]}, "agreement": "The functionals agree on the sign at 300 °C, where they differ by up to 3.53 eV, or 201% of its mean size.", "by_other_methods": {"about": "Enthalpy at 298 K, partly from measurement. The gases and the solid's free atoms are in each method, in Gaussians, with rev-vdW-DF2's vibrations. The atoms condense by their elements' measured enthalpies of sublimation (CRC Handbook, 2000), and a compound forms from its elements in rev-vdW-DF2. It has no spin–orbit coupling, whose lowering of a heavy atom would put deposition further downhill. No rate or simulation uses it. Against the tabulated enthalpies of 12 reductions of gaseous halides and oxides by H₂, the mean absolute error was 0.46 eV (20% of the mean size) in ωB97M-V, 0.55 (23%) in ωB97M(2) and 0.35 (15%) in CCSD(T). So ωB97M-V missed our pass mark (0.5 eV and 15%). On the 26 reactions by which the slabs' methods were checked, the mean absolute error was 0.72 eV (21% of the mean size) in ωB97M-V, 0.85 (25%) in ωB97M(2) and 0.32 (9.4%) in CCSD(T). On the 3 that burn ligands, the mean absolute error was 1.68 eV (2.7% of the mean size) in ωB97M-V, 1.68 (2.7%) in ωB97M(2) and 0.32 (2.1%) in CCSD(T) (on the 1 that gave a value). No scored case had Rh or Ir.", "enthalpy_at_25_°C_eV": {"ωB97M-V": 3.09, "ωB97M(2)": 3.37}}}, "doses": [{"dose": "Cu(hfac)(vtms)", "sum": "13/14 CuAl2(s) + Cu(hfac)(vtms)(g) → 3/14 Cu9Al4(s) + Al(hfac)* + vtms(g)", "steps": [{"step": "Cu(hfac)(vtms)(g) → Cu(hfac)(vtms)*", "rev-vdW-DF2": [-3.35, 0.0, 3.6, 3.6, 3.5], "r²SCAN+rVV10": [-3.55, 0.0, 3.6, 3.6, 3.5], "optB88-vdW": [-3.68, 0.0, 3.6, 3.6, 3.5], "RPBE": [-1.24, 0.0, 3.6, 3.6, 3.5]}, {"step": "Cu(hfac)(vtms)* → Cu(vtms)* + hfac*, with no saddle by assumption", "note": "Many starts of Cu(hfac)(vtms)* fell apart as they relaxed on the learned potential PET-MAD, so the simulation lets it split and rejoin with no saddle, beside any path that has one. DFT didn't test that.", "reaction_energy_eV": {"rev-vdW-DF2": -1.07, "r²SCAN+rVV10": -1.0, "optB88-vdW": -1.06, "RPBE": -1.0}}, {"step": "Cu(vtms)* → Cu* + vtms*", "rev-vdW-DF2": [-0.2, 0.31, 8.6, 9.1, 9.5], "r²SCAN+rVV10": [-0.37, 0.39, 7.8, 8.5, 8.9], "optB88-vdW": [-0.3, 0.18, 10.0, 10.3, 10.5], "RPBE": [-0.02, 0.56, 6.0, 6.9, 7.6], "bonds_at_the_saddle": "Cu–C 2.76 Å", "log10_prefactor": 11.9}, {"step": "vtms* → vtms(g)", "rev-vdW-DF2": [1.48, 1.48, 2.8, 5.5, 7.3], "r²SCAN+rVV10": [1.71, 1.71, 0.4, 3.5, 5.6], "optB88-vdW": [1.58, 1.58, 1.7, 4.6, 6.5], "RPBE": [0.54, 0.54, 12.9, 13.1, 13.1], "log10_prefactor": 18.5}, {"step": "Cu* → Cu(s)", "reaction_energy_eV": {"rev-vdW-DF2": -0.4, "r²SCAN+rVV10": -0.4, "optB88-vdW": -0.36, "RPBE": -0.32}}, {"step": "9/14 CuAl2(s) → 1/14 Cu9Al4(s) + Al*", "times": "0.06173", "reaction_energy_eV": {"rev-vdW-DF2": 0.19, "r²SCAN+rVV10": 0.25, "optB88-vdW": 0.14, "RPBE": 0.15}}, {"step": "Al* + hfac* → Al(hfac)*", "rev-vdW-DF2": [0.67, 0.75, 4.9, 6.4, 7.5], "r²SCAN+rVV10": [0.45, 0.75, 4.9, 6.4, 7.5], "optB88-vdW": [0.78, 0.83, 4.1, 5.7, 6.9], "RPBE": [0.7, 0.77, 4.8, 6.3, 7.3], "bonds_at_the_saddle": "Al–O 2.70 Å", "log10_prefactor": 13.0}, {"step": "4 Cu(s) + Al* → Cu4Al(s)", "times": "1/4", "reaction_energy_eV": {"rev-vdW-DF2": -0.63, "r²SCAN+rVV10": -0.77, "optB88-vdW": -0.58, "RPBE": -0.64}}, {"step": "9/7 Cu4Al(s) + Al* → 4/7 Cu9Al4(s)", "times": "0.1944", "reaction_energy_eV": {"rev-vdW-DF2": -0.9, "r²SCAN+rVV10": -1.09, "optB88-vdW": -0.78, "RPBE": -0.82}}, {"step": "2 CuAl2(s) → Cu2Al3(s) + Al*", "times": "4/9", "reaction_energy_eV": {"rev-vdW-DF2": 0.22, "r²SCAN+rVV10": 0.17, "optB88-vdW": 0.11, "RPBE": 0.2}}, {"step": "9/19 Cu2Al3(s) → 2/19 Cu9Al4(s) + Al*", "times": "0.9383", "reaction_energy_eV": {"rev-vdW-DF2": 0.17, "r²SCAN+rVV10": 0.29, "optB88-vdW": 0.15, "RPBE": 0.12}}]}, {"dose": "Al(N(CH3)2)3", "sum": "1/21 Cu9Al4(s) + Al(hfac)* + 3/2 [Al(N(CH3)2)3]2(g) → 3/7 CuAl2(s) + Al(N(CH3)2)2(hfac)(g) + 7/3 Al(N(CH3)2)3*", "steps": [{"step": "[Al(N(CH3)2)3]2(g) → 2 Al(N(CH3)2)3*", "times": "3/2", "rev-vdW-DF2": [-3.48, 0.0, 4.7, 4.6, 4.3], "r²SCAN+rVV10": [-3.73, 0.0, 4.7, 4.6, 4.5], "optB88-vdW": [-3.56, 0.0, 4.7, 4.6, 4.5], "RPBE": [-1.29, 0.0, -0.3, -1.7, -2.7]}, {"step": "Al(N(CH3)2)3* → Al(N(CH3)2)2* + N(CH3)2*", "times": "2/3", "rev-vdW-DF2": [0.05, 0.87, 4.4, 6.0, 7.1], "r²SCAN+rVV10": [0.07, 1.09, 2.0, 4.0, 5.4], "optB88-vdW": [0.06, 0.84, 4.7, 6.2, 7.3], "RPBE": [0.04, 0.59, 7.3, 8.4, 9.1], "bonds_at_the_saddle": "Al–N 3.19 Å", "log10_prefactor": 13.6}, {"step": "Al(N(CH3)2)2* → Al(N(CH3)2)* + N(CH3)2*", "times": "2/3", "rev-vdW-DF2": [0.31, 0.76, 5.5, 6.9, 7.8], "r²SCAN+rVV10": [0.15, 0.76, 5.5, 6.9, 7.8], "optB88-vdW": [0.43, 0.78, 5.3, 6.7, 7.7], "RPBE": [0.31, 0.85, 4.5, 6.1, 7.2], "bonds_at_the_saddle": "Al–N 3.64 Å", "log10_prefactor": 13.6}, {"step": "Al(N(CH3)2)* → Al* + N(CH3)2*", "times": "2/3", "rev-vdW-DF2": [-0.05, 0.58, 7.4, 8.4, 9.2], "r²SCAN+rVV10": [-0.18, 0.73, 5.8, 7.1, 8.0], "optB88-vdW": [-0.03, 0.55, 7.7, 8.7, 9.4], "RPBE": [-0.04, 0.49, 8.3, 9.2, 9.8], "bonds_at_the_saddle": "Al–N 3.24 Å", "log10_prefactor": 13.5}, {"step": "Al(hfac)* + N(CH3)2* → Al(N(CH3)2)(hfac)*", "rev-vdW-DF2": [-0.92, 8.3, 9.1, 9.6], "r²SCAN+rVV10": [-0.77, 0.51, 7.3, 8.3, 8.9], "optB88-vdW": [-1.03, 0.39, 8.6, 9.3, 9.8], "RPBE": [-1.17, 0.29, 9.6, 10.2, 10.6], "bonds_at_the_saddle": "Al–N 3.20 Å", "log10_prefactor": 12.7}, {"step": "Al(N(CH3)2)(hfac)* + N(CH3)2* → Al(N(CH3)2)2(hfac)*", "rev-vdW-DF2": [0.26, 1.22, 0.0, 2.2, 3.8], "r²SCAN+rVV10": [1.52, -3.2, -0.4, 1.5], "optB88-vdW": [0.18, 1.17, 0.5, 2.7, 4.2], "RPBE": [0.45, 1.33, -1.2, 1.2, 3.0], "bonds_at_the_saddle": "Al–N 3.02 Å", "log10_prefactor": 13.0}, {"step": "Al(N(CH3)2)2(hfac)* → Al(N(CH3)2)2(hfac)(g)", "rev-vdW-DF2": [3.21, 3.21, -12.6, -6.7, -2.6], "r²SCAN+rVV10": [3.45, 3.45, -15.1, -8.8, -4.4], "optB88-vdW": [3.5, 3.5, -15.6, -9.2, -4.7], "RPBE": [0.88, 0.88, 12.3, 13.1, 13.1], "log10_prefactor": 21.6}, {"step": "1/14 Cu9Al4(s) + Al* → 9/14 CuAl2(s)", "times": "2/3", "reaction_energy_eV": {"rev-vdW-DF2": -0.19, "r²SCAN+rVV10": -0.25, "optB88-vdW": -0.14, "RPBE": -0.15}}]}, {"dose": "H2", "sum": "1/6 Cu9Al4(s) + 7/3 Al(N(CH3)2)3* + 7/2 H2(g) → 3/2 CuAl2(s) + 7 HN(CH3)2(g)", "steps": [{"step": "Al(N(CH3)2)3* → Al(N(CH3)2)2* + N(CH3)2*", "times": "7/3", "values": "as above"}, {"step": "Al(N(CH3)2)2* → Al(N(CH3)2)* + N(CH3)2*", "times": "7/3", "values": "as above"}, {"step": "H2(g) → H2*", "times": "7/2", "rev-vdW-DF2": [-0.05, 0.0, 5.8, 5.7, 5.7], "r²SCAN+rVV10": [-0.05, 0.0, 5.8, 5.7, 5.7], "optB88-vdW": [-0.06, 0.0, 5.8, 5.7, 5.7], "RPBE": [0.01, 0.01, 5.8, 5.7, 5.7]}, {"step": "H2* → 2 H*", "times": "7/2", "rev-vdW-DF2": [-0.13, 0.63, 3.9, 4.9, 5.5], "r²SCAN+rVV10": [-0.1, 0.56, 4.7, 5.5, 6.0], "optB88-vdW": [-0.22, 0.68, 3.5, 4.5, 5.2], "RPBE": [-0.07, 0.73, 2.8, 4.0, 4.7], "bonds_at_the_saddle": "H–H 1.10 Å", "log10_prefactor": 10.4}, {"step": "Al(N(CH3)2)* + H* → Al* + HN(CH3)2*", "times": "7", "note": "Its top is the highest of several saddles.", "rev-vdW-DF2": [-0.12, 1.3, 0.6, 3.0, 4.7], "r²SCAN+rVV10": [-0.21, 1.31, 0.5, 2.9, 4.6], "optB88-vdW": [-0.02, 1.4, -0.4, 2.1, 3.9], "RPBE": [-0.26, 1.02, 3.6, 5.4, 6.7], "bonds_at_the_saddle": "Al–N 1.92 Å, N–H 1.51 Å", "log10_prefactor": 14.4}, {"step": "HN(CH3)2* → HN(CH3)2(g)", "times": "7", "rev-vdW-DF2": [1.21, 1.21, 5.0, 7.0, 8.4], "r²SCAN+rVV10": [1.32, 1.32, 3.8, 6.0, 7.6], "optB88-vdW": [1.25, 1.25, 4.6, 6.7, 8.1], "RPBE": [0.56, 0.56, 12.0, 12.8, 13.1], "log10_prefactor": 17.7}, {"step": "Al* + N(CH3)2* → Al(N(CH3)2)*", "times": "14/3", "rev-vdW-DF2": [0.05, 0.63, 6.2, 7.4, 8.2], "r²SCAN+rVV10": [0.18, 0.91, 3.2, 4.9, 6.1], "optB88-vdW": [0.03, 0.58, 6.7, 7.8, 8.5], "RPBE": [0.04, 0.54, 7.2, 8.2, 8.8], "bonds_at_the_saddle": "Al–N 3.24 Å", "log10_prefactor": 12.9}, {"step": "2/19 Cu9Al4(s) + Al* → 9/19 Cu2Al3(s)", "times": "19/12", "reaction_energy_eV": {"rev-vdW-DF2": -0.17, "r²SCAN+rVV10": -0.29, "optB88-vdW": -0.15, "RPBE": -0.12}}, {"step": "Cu2Al3(s) + Al* → 2 CuAl2(s)", "times": "3/4", "reaction_energy_eV": {"rev-vdW-DF2": -0.22, "r²SCAN+rVV10": -0.17, "optB88-vdW": -0.11, "RPBE": -0.2}}]}]}, "competing_reactions": {"fastest_steps_of_each_reactant_and_ligand": {"Cu(hfac)(vtms)*": [{"step": "Cu(hfac)(vtms)* → Cu(vtms)* + hfac*, with no saddle by assumption", "values": "as above"}, {"step": "Cu(hfac)(vtms)* → Cu(vtms)* + hfac*", "rev-vdW-DF2": [-1.07, 0.12, 11.5, 11.7, 11.9], "r²SCAN+rVV10": [-1.0, 0.23, 10.3, 10.7, 11.1], "optB88-vdW": [-1.06, 0.09, 11.9, 12.0, 12.2], "RPBE": [-1.0, 0.09, 11.9, 12.0, 12.1], "bonds_at_the_saddle": "Cu–O 2.53 Å", "log10_prefactor": 12.8}, {"step": "Cu(hfac)(vtms)* + H* → Cu(vtms)* + Hhfac*", "note": "Its top isn't a converged saddle, but is held where a learned potential's was.", "rev-vdW-DF2": [-0.47, 0.81, 4.8, 6.2, 7.2], "r²SCAN+rVV10": [-0.58, 0.81, 4.8, 6.2, 7.2], "optB88-vdW": [-0.3, 0.98, 3.0, 4.8, 6.0], "RPBE": [-0.43, 0.98, 3.0, 4.8, 6.0], "log10_prefactor": 13.3}, {"step": "Cu(hfac)(vtms)* → Cu(hfac)(vtms)(g)", "rev-vdW-DF2": [3.35, 3.35, -16.0, -9.8, -5.5], "r²SCAN+rVV10": [3.55, 3.55, -18.1, -11.6, -7.0], "optB88-vdW": [3.68, 3.68, -19.5, -12.7, -8.0], "RPBE": [1.24, 1.24, 6.6, 8.8, 10.3], "log10_prefactor": 19.7}], "Al(N(CH3)2)3*": [{"step": "Al(N(CH3)2)3* → Al(N(CH3)2)2* + N(CH3)2*", "values": "as above"}, {"step": "Al(N(CH3)2)3* → Al(N(CH3)2)3(g)", "rev-vdW-DF2": [2.69, 2.69, -8.6, -3.8, -0.4], "r²SCAN+rVV10": [2.92, 2.92, -11.1, -5.8, -2.2], "optB88-vdW": [2.8, 2.8, -9.8, -4.7, -1.2], "RPBE": [1.07, 1.07, 8.6, 10.4, 11.7], "log10_prefactor": 19.8}], "H2*": [{"step": "H2* → H2(g)", "rev-vdW-DF2": [0.05, 0.05, 11.3, 11.2, 11.2], "r²SCAN+rVV10": [0.05, 0.05, 11.3, 11.3, 11.2], "optB88-vdW": [0.06, 0.06, 11.2, 11.1, 11.1], "RPBE": [-0.01, 0.0, 12.0, 11.8, 11.6], "log10_prefactor": 11.7}, {"step": "H2* → 2 H*", "values": "as above"}], "vtms*": [{"step": "vtms* → vtms(g)", "values": "as above"}, {"step": "vtms* → Si(CH3)3* + CH2CH*", "rev-vdW-DF2": [-0.05, 1.16, 0.1, 2.2, 3.7], "r²SCAN+rVV10": [0.11, 1.3, -1.4, 1.0, 2.7], "optB88-vdW": [-0.07, 1.2, -0.3, 1.9, 3.4], "RPBE": [-0.09, 1.34, -1.7, 0.7, 2.4], "bonds_at_the_saddle": "C–Si 2.60 Å", "log10_prefactor": 12.5}, {"step": "vtms* → Si(CH3)2(CHCH2)* + CH3*", "rev-vdW-DF2": [0.14, 1.68, -4.9, -1.9, 0.3], "r²SCAN+rVV10": [0.3, 1.94, -7.7, -4.2, -1.7], "optB88-vdW": [0.1, 1.69, -5.1, -2.0, 0.2], "RPBE": [0.2, 1.74, -5.6, -2.4, -0.2], "bonds_at_the_saddle": "Si–C 2.76 Å", "log10_prefactor": 12.9}], "hfac*": [{"step": "hfac* → CF3CCHC(CF3)O* + O*", "rev-vdW-DF2": [-1.23, 0.22, 10.9, 11.3, 11.6], "r²SCAN+rVV10": [-1.44, 0.23, 10.7, 11.1, 11.5], "optB88-vdW": [-1.3, 0.18, 11.3, 11.6, 11.9], "RPBE": [-1.35, 0.21, 11.0, 11.4, 11.6], "bonds_at_the_saddle": "C–O 1.89 Å", "log10_prefactor": 13.2}, {"step": "hfac* → CF2C(O)CHC(CF3)O* + F*", "rev-vdW-DF2": [-1.74, 0.4, 9.0, 9.8, 10.4], "r²SCAN+rVV10": [-1.78, 0.28, 10.4, 10.9, 11.3], "optB88-vdW": [-1.8, 0.46, 8.4, 9.3, 10.0], "RPBE": [-1.77, 0.38, 9.3, 10.0, 10.6], "bonds_at_the_saddle": "C–F 1.66 Å", "log10_prefactor": 13.3}, {"step": "hfac* → CF3C(O)CC(CF3)O* + H*", "rev-vdW-DF2": [0.95, 2.13, -8.1, -4.3, -1.7], "r²SCAN+rVV10": [0.96, 2.1, -7.8, -4.1, -1.5], "optB88-vdW": [0.93, 2.2, -8.9, -5.0, -2.3], "RPBE": [0.8, 2.04, -7.2, -3.6, -1.1], "bonds_at_the_saddle": "C–H 1.75 Å", "log10_prefactor": 14.4}], "N(CH3)2*": [{"step": "N(CH3)2* → CH3NCH2* + H*", "rev-vdW-DF2": [-0.22, 0.96, 4.2, 5.8, 6.9], "r²SCAN+rVV10": [-0.14, 1.19, 1.7, 3.7, 5.1], "optB88-vdW": [-0.31, 0.91, 4.7, 6.2, 7.3], "RPBE": [-0.16, 0.89, 5.0, 6.4, 7.4], "bonds_at_the_saddle": "C–H 1.99 Å", "log10_prefactor": 14.2}]}, "the_precursor_alone": {"about": "One dose and purge of the precursor on the clean face at 400 °C, in rev-vdW-DF2's simulation.", "gases_given_off_less_taken_up_per_nm2": {"Cu(hfac)(vtms)(g)": -1.3, "vtms(g)": 1.3, "H2(g)": 0.068, "C2H2(g)": 0.0089}, "left_on_each_nm2": {"F*": 7.2, "Al*": 3.2, "O*": 2.4, "CCCHCC*": 1.0, "CCCCC*": 0.16, "Al(hfac)*": 0.077}, "one_of_its_routes": "CuAl2(s) + Cu(hfac)(vtms)(g) → 2 CuAl(s) + vtms(g) + CCCHCC* + 6 F* + 2 O*", "steps": [{"step": "Cu(hfac)(vtms)(g) → Cu(hfac)(vtms)*", "values": "as above"}, {"step": "Cu(hfac)(vtms)* → Cu(vtms)* + hfac*, with no saddle by assumption", "values": "as above"}, {"step": "hfac* → CF3CCHC(CF3)O* + O*", "values": "as above"}, {"step": "CF3CCHC(CF3)O* → CF3CCHC(CF2)O* + F*", "rev-vdW-DF2": [-1.98, 0.35, 9.9, 10.5, 10.9], "r²SCAN+rVV10": [-1.88, 0.46, 8.7, 9.5, 10.1], "optB88-vdW": [-2.04, 0.4, 9.4, 10.1, 10.6], "RPBE": [-1.84, 0.37, 9.7, 10.3, 10.8], "bonds_at_the_saddle": "C–F 1.59 Å", "log10_prefactor": 13.6}, {"step": "CF3CCHC(CF2)O* → CF2CCHC(CF2)O* + F*", "rev-vdW-DF2": [-1.28, 0.3, 9.0, 9.6, 10.0], "r²SCAN+rVV10": [-1.03, 0.32, 8.8, 9.4, 9.9], "optB88-vdW": [-1.44, 0.28, 9.3, 9.8, 10.2], "RPBE": [-1.37, 0.33, 8.8, 9.4, 9.8], "bonds_at_the_saddle": "C–F 1.58 Å", "log10_prefactor": 12.3}, {"step": "CF2CCHC(CF2)O* → CFCCHC(CF2)O* + F*", "rev-vdW-DF2": [-1.93, 0.13, 11.1, 11.4, 11.5], "r²SCAN+rVV10": [-2.09, 0.16, 10.9, 11.1, 11.3], "optB88-vdW": [-2.04, 0.12, 11.2, 11.4, 11.6], "RPBE": [-1.94, 0.17, 10.7, 11.0, 11.3], "bonds_at_the_saddle": "C–F 1.56 Å", "log10_prefactor": 12.5}, {"step": "Cu(vtms)* → Cu* + vtms*", "values": "as above"}, {"step": "CFCCHC(CF2)O* → CF2CCHCCF* + O*", "rev-vdW-DF2": [-1.12, 1.16, 2.0, 4.1, 5.6], "r²SCAN+rVV10": [-1.19, 1.08, 2.9, 4.8, 6.2], "optB88-vdW": [-1.22, 1.09, 2.9, 4.8, 6.2], "RPBE": [-1.14, 1.11, 2.6, 4.6, 6.0], "bonds_at_the_saddle": "O–C 1.96 Å", "log10_prefactor": 14.4}, {"step": "vtms* → vtms(g)", "values": "as above"}, {"step": "CF2CCHCCF* → CCCHCCF2* + F*", "rev-vdW-DF2": [-1.98, 0.06, 11.7, 11.8, 11.9], "r²SCAN+rVV10": [-2.16, 0.0, 12.8, 12.7, 12.6], "optB88-vdW": [-2.02, 0.09, 11.4, 11.6, 11.7], "RPBE": [-1.79, 0.21, 10.1, 10.5, 10.7], "bonds_at_the_saddle": "F–C 1.41 Å", "log10_prefactor": 12.4}, {"step": "CCCHCCF2* → CCCHCCF* + F*", "rev-vdW-DF2": [-1.9, 0.27, 10.0, 10.5, 10.8], "r²SCAN+rVV10": [-1.97, 0.33, 9.4, 10.0, 10.4], "optB88-vdW": [-2.08, 0.25, 10.3, 10.7, 11.0], "RPBE": [-2.2, 0.32, 9.6, 10.1, 10.5], "bonds_at_the_saddle": "C–F 1.62 Å", "log10_prefactor": 12.9}, {"step": "CCCHCCF* → CCCHCC* + F*", "rev-vdW-DF2": [-1.38, 0.4, 9.0, 9.6, 10.1], "r²SCAN+rVV10": [-1.46, 0.5, 8.0, 8.8, 9.4], "optB88-vdW": [-1.45, 8.8, 9.6, 10.1], "RPBE": [-1.42, 0.46, 8.3, 9.1, 9.7], "bonds_at_the_saddle": "C–F 1.57 Å", "log10_prefactor": 13.2}, {"step": "Cu* → Cu(s)", "values": "as above"}, {"step": "CuAl2(s) → CuAl(s) + Al*", "reaction_energy_eV": {"rev-vdW-DF2": 0.12, "r²SCAN+rVV10": 0.16, "optB88-vdW": 0.06, "RPBE": 0.08}}, {"step": "Cu(s) + Al* → CuAl(s)", "reaction_energy_eV": {"rev-vdW-DF2": -0.51, "r²SCAN+rVV10": -0.64, "optB88-vdW": -0.46, "RPBE": -0.46}}]}, "by_thermodynamics": {"about": "Each reactant's most favourable overall reaction by itself or with the film, whatever its rate, among the calculated solids and this network's gases, by rev-vdW-DF2's free energy at 300 °C.", "Cu(hfac)(vtms)": {"reaction": "49/3 CuAl2(s) + Cu(hfac)(vtms)(g) → 2/3 Al2O3(s) + 3 Al4C3(s) + 2 AlF3(s) + 52/3 CuAl(s) + SiC(s) + 13/2 H2(g)", "electronic energy, and free energy at 200, 300 and 400 °C with each gas at 1 bar, in eV": {"rev-vdW-DF2": [-26.06, -28.66, -28.89, -29.12], "r²SCAN+rVV10": [-29.19, -31.79, -32.02, -32.25], "optB88-vdW": [-29.01, -31.61, -31.84, -32.07], "RPBE": [-19.35, -21.95, -22.18, -22.41]}, "agreement": "The functionals agree on the sign at 300 °C, where they differ by up to 9.84 eV, or 34% of its mean size."}, "Al(N(CH3)2)3": {"reaction": "20 CuAl2(s) + [Al(N(CH3)2)3]2(g) → 4 Al4C3(s) + 20 CuAl(s) + 6 AlN(s) + 18 H2(g)", "electronic energy, and free energy at 200, 300 and 400 °C with each gas at 1 bar, in eV": {"rev-vdW-DF2": [-13.67, -25.61, -27.24, -28.9], "r²SCAN+rVV10": [-15.95, -27.9, -29.53, -31.19], "optB88-vdW": [-16.88, -28.82, -30.45, -32.11], "RPBE": [-7.73, -19.67, -21.3, -22.96]}, "agreement": "The functionals agree on the sign at 300 °C, where they differ by up to 9.15 eV, or 34% of its mean size."}, "H2": "none"}, "decomposition_in_the_gas": {"method": "Single points in Gaussian bases in our DFT code, on PBE0-D3(BJ) structures, for the single steps that a search with the learned potential OrbMol-v2 found likeliest. Saddles have transition-state theory's rates, and bonds that break without one a ceiling, from rejoining at every collision. The rates are for 10 Pa of the vapour in 100 Pa of N2, and are forward ones alone, so less is lost where the products rejoin. Surfaces, chains and routes of several steps aren't counted, and can be far faster. Against 5 measured rates of silanes' and aluminium alkyls' eliminations at high pressure, the rates were off by a mean factor of 18.1 in ωB97M-V, 19.8 in PBE0-D3(BJ) and 86.0 in r²SCAN-D4. As free-energy barriers, in ωB97M-V, 8 differences between them of over 0.2 eV (0.68 on average) were 29% off, and 100% had the right sign. So ωB97M-V missed our pass mark (tenfold, with differences under 50% off and 85% right in sign). No transition metal's rate was checked, nor the slowing at low pressure. These rates aren't in the simulation.", "Cu(hfac)(vtms)": {"fastest_at_400_°C": "Cu(hfac)(vtms) → Cu(hfac) + vtms", "log10 of a ceiling on the calculated channels' forward rate per second at 200, 300 and 400 °C": {"ωB97M-V": [1.1, 4.4, 6.4], "PBE0-D3(BJ)": [-0.4, 3.1, 5.6], "r²SCAN-D4": [-4.1, 0.1, 3.0], "ωB97M(2)": [-2.0, 1.8, 4.5], "CCSD(T)": [-1.2, 2.4, 5.0]}}, "Al(N(CH3)2)3": {"fastest_at_400_°C": "Al(N(CH3)2)3 → AlH(N(CH3)2)2 + CH3NCH2", "doubts": ["These are the rates of the route through single Al(N(CH3)2)3 alone, and neither the vapour's rate nor a ceiling on it: at 300 °C it's mostly oligomers, which may decompose far faster by themselves.", "Some of these results are doubtful; see the notes after them."], "log10 of the calculated channels' forward rate per second at 200, 300 and 400 °C": {"ωB97M-V": [-10.5, -5.0, -1.2], "PBE0-D3(BJ)": [-9.6, -4.3, -0.5], "r²SCAN-D4": [-8.3, -3.2, 0.4], "ωB97M(2)": [-10.5, -5.0, -1.2], "CCSD(T)": [-10.8, -5.3, -1.4]}, "notes_on_the_results": {"doubts": ["The splitting of Al2(N(CH3)2)6 isn't counted as decomposition. In ωB97M-V, under 0.1% of the formula units in 10 Pa are single Al(N(CH3)2)3 at 100 °C, and 16.8% at 400 °C. The total lacks their reactions with each other, and the oligomers' own channels."]}}, "H2": {"fastest_at_400_°C": "H2 → 2 H", "log10 of a ceiling on the calculated channels' forward rate per second at 200, 300 and 400 °C": {"ωB97M-V": [-39.8, -31.6, -25.8], "PBE0-D3(BJ)": [-38.0, -30.1, -24.5], "r²SCAN-D4": [-39.4, -31.3, -25.6], "ωB97M(2)": [-39.8, -31.6, -25.8], "CCSD(T)": [-40.2, -31.9, -26.1]}}}}, "simulated_growth": {"about": "Simulated every 25 °C. Growth is the metal's atoms a nm² in the last cycle, and counts from 0.15. It's unlimited, as in chemical vapour deposition, if it's over 30 or if a dose of the precursor by itself still deposits over a quarter as much after 200 to 1,900 s of it, on the shared steps, which lack any traps or routes that this cycle's add. That deposit may then still be changing, by tenfold or more. What one reactant deposits otherwise is named at about that share, and etching is a net loss of the metal. Such rates assume an endless supply of gas. Self-limited growth needn't be saturated, since the cycle may clear the residues that stop a reactant by itself. A window is where growth is self-limited, the metal's share of the deposit is within 9 at.% of the film's, the precursor doesn't go on depositing with its residues, and no foreign solid is named. One is named only if it's favoured at the end of every dose (in unlimited growth, of the precursor's), among the elements and the incomplete set of compounds, nearly all binary, that were calculated. The face also has to hold over one atom a nm² of each of its foreign elements, even if only in whole ligands, so a solid may be favoured within a window too. Of several, the one that gains most for each of its atoms is named, though another may be more stable. Where the cycles swing, and no solid passes that test in all of them, one that passes it in over half of them is named. All four functionals put every checked deposition from a halide, a carbonyl or RuO4 too far uphill, by about half of its enthalpy's mean size, so a lack of growth, or etching, may be false even where they agree.", "doubt": "The precursor's carbon has no sink in the model's main runs, so any that stays shuts the face, and limits the growth by assumption. A lack of deposition by the precursor alone, or a window's upper end, is therefore no sign that it's stable. In the other limit, if its carbon can also become graphite with no barrier, which may be too easy, the precursor alone still stops up to 650 °C in rev-vdW-DF2. Other residues, or fragments that don't reach bare C, can still shut the face, so that is no sign of stability either. Near or below the simulated amounts of F*, DFT's layers rebuild the face or react, so their saturation is unsure, and a real face may go on reacting.", "rev-vdW-DF2": {"outcomes": {"50 °C": "no growth of CuAl2, with solid Al2O3 favoured", "75 to 125 °C": "no growth of CuAl2, with solid C favoured", "150 °C": "no growth of CuAl2, with solid C favoured; the co-reactant by itself, from the clean face, goes on depositing its own metal", "175 to 350 °C": "no growth of CuAl2, with solid C favoured", "375 to 500 °C": "no growth of CuAl2, with solid Al2O3 favoured", "525 to 550 °C": "no growth of CuAl2, with solid AlN favoured", "575 to 650 °C": "the cycles deposit an excess of the co-reactant's metal, with solid AlN favoured; the co-reactant by itself, from the clean face, goes on depositing its own metal"}, "°C": [100, 150, 200, 250, 300, 350, 400], "Cu in a cycle": [0, 0, 0, 0.0064, 0.009, 0.052, 0.042], "Al in a cycle": [0, 0, 0, -0.01, 0, 0.031, 0.035], "Cu from the precursor alone, with no sink for its carbon": [0, 0, 0, 0, 0, 0, 0], "Cu from the precursor alone, if its residues can form solids, and its carbon graphite, with no barrier": [0, 0, 0, 0, 0, 0, 0], "atoms from Al(N(CH3)2)3 alone, in one dose after a long exposure of the clean face": [0.0065, 0.3, -0.0098, 0, 0, 0, 0], "still_changing_in_the_last_cycle": "175 and 400 to 575 °C", "earlier_cycles_that_did_grow_where_the_last_doesn't,_if_ten_or_more": {"175 °C": 15}, "C left in broken ligands by its first dose": [7.3, 7.3, 5.8, 5.8, 6.0, 6.4, 5.9], "at_400_°C_where_the_cycles_give_no_growth": {"left_on_each_nm2": {"F*": 8.4, "O*": 4.5, "Al*": 1.3, "Cu*": 0.096}, "most_limiting_step": "The face is still slowly filling with O, of which the doses remove less than they bring."}}, "r²SCAN+rVV10": {"outcomes": {"50 to 150 °C": "no growth of CuAl2, with solid Al2O3 favoured", "175 °C": "no growth of CuAl2, with solid C favoured", "200 °C": "no growth of CuAl2, with solid C favoured; the co-reactant by itself, from the clean face, goes on depositing its own metal", "225 to 400 °C": "no growth of CuAl2, with solid C favoured", "425 to 600 °C": "no growth of CuAl2, with solid Al2O3 favoured", "625 to 650 °C": "no growth of CuAl2, with solid AlN favoured"}, "°C": [100, 150, 200, 250, 300, 350, 400], "Cu in a cycle": [0, 0, 0, 0.019, 0, 0, 0.021], "Al in a cycle": [0, 0, 0, -0.0067, 0, 0, 0.0083], "Cu from the precursor alone, with no sink for its carbon": [0, 0, 0, 0, 0, 0, 0], "Cu from the precursor alone, if its residues can form solids, and its carbon graphite, with no barrier": [0, 0, 0, 0, 0, 0, 0], "atoms from Al(N(CH3)2)3 alone, in one dose after a long exposure of the clean face": [0, 0.0071, 0.6, 0, 0, 0, 0], "still_changing_in_the_last_cycle": "250 to 275, 375 to 425 and 525 to 550 °C", "earlier_cycles_that_did_grow_where_the_last_doesn't,_if_ten_or_more": {"300 °C": 11, "325 °C": 10, "350 °C": 13, "375 °C": 10}, "C left in broken ligands by its first dose": [7.5, 5.8, 5.8, 5.9, 6.2, 6.1, 6.0], "at_400_°C_where_the_cycles_give_no_growth": {"left_on_each_nm2": {"F*": 9.7, "O*": 3.6, "Al(N(CH3)2)3*": 0.25, "Cu*": 0.15}, "most_limiting_step": "F* + H* → HF*, in the dose and purge of H2. Its barrier on the bare face is 1.64 eV. Made ten times faster both ways, it raises the growth a few cycles later from 0.021 to 0.11, the most of 27 tried that pile up no residue. Over the last 20 of 200 more cycles the mean growth is 0.063 with that haste, and 0.021 without."}}, "optB88-vdW": {"outcomes": {"50 to 75 °C": "no growth of CuAl2, with solid Al2O3 favoured", "100 to 375 °C": "no growth of CuAl2, with solid C favoured", "400 to 550 °C": "no growth of CuAl2, with solid Al2O3 favoured", "575 to 600 °C": "no growth of CuAl2, with solid AlN favoured", "625 °C": "the cycles deposit an excess of the co-reactant's metal, with solid AlN favoured; the co-reactant by itself, from the clean face, goes on depositing its own metal", "650 °C": "no growth of CuAl2, with solid AlN favoured; the co-reactant by itself, from the clean face, goes on depositing its own metal"}, "°C": [100, 150, 200, 250, 300, 350, 400], "Cu in a cycle": [0, 0, 0, -0.0055, 0, 0.014, 0.089], "Al in a cycle": [0, 0, 0, -0.013, -0.0079, 0, 0.094], "Cu from the precursor alone, with no sink for its carbon": [0, 0, 0, 0, 0, 0, 0], "Cu from the precursor alone, if its residues can form solids, and its carbon graphite, with no barrier": [0, 0, 0, 0, 0, 0, 0], "still_changing_in_the_last_cycle": "150 to 175 and 525 to 600 °C", "earlier_cycles_that_did_grow_where_the_last_doesn't,_if_ten_or_more": {"200 °C": 19, "225 °C": 17, "250 °C": 11, "275 °C": 22, "300 °C": 16, "325 °C": 11, "350 °C": 10}, "where_the_layer_swings_from_cycle_to_cycle_so_that_the_last_ones'_mean_is_given": "400 °C", "C left in broken ligands by its first dose": [7.3, 5.8, 5.8, 5.9, 6.3, 6.1, 5.9]}, "RPBE": {"outcomes": {"50 to 75 °C": "no growth of CuAl2, with solid C favoured", "100 °C": "no growth of CuAl2, with solid Al2O3 favoured", "125 to 300 °C": "no growth of CuAl2, with solid C favoured", "325 to 475 °C": "no growth of CuAl2, with solid Al2O3 favoured", "500 to 550 °C": "the cycles deposit an excess of the co-reactant's metal, with solid AlN favoured", "575 to 650 °C": "the cycles deposit an excess of the co-reactant's metal, with solid AlN favoured; the co-reactant by itself, from the clean face, goes on depositing its own metal"}, "°C": [100, 150, 200, 250, 300, 350, 400], "Cu in a cycle": [0, 0, 0, 0, 0, 0, 0.0099], "Al in a cycle": [0, 0, -0.011, -0.0088, 0, 0, 0.0074], "Cu from the precursor alone, with no sink for its carbon": [0, 0, 0, 0, 0, 0, 0], "Cu from the precursor alone, if its residues can form solids, and its carbon graphite, with no barrier": [0, 0, 0, 0, 0, 0, 0], "still_changing_in_the_last_cycle": "425 to 650 °C", "where_the_film_loses_almost_only_Al,_which_can't_last": "225 to 250 °C", "C left in broken ligands by its first dose": [7.0, 5.7, 5.7, 5.5, 5.5, 5.5, 5.4], "at_400_°C_where_the_cycles_give_no_growth": {"left_on_each_nm2": {"O*": 5.4, "F*": 3.8, "Al*": 3.3, "CH*": 0.43}, "most_limiting_step": "The face is still slowly filling with O, of which the doses remove less than they bring."}}, "rev-vdW-DF2, if every adsorbate crowds every other": {"50 °C": "no growth of CuAl2, with solid Al2O3 favoured", "75 to 300 °C": "no growth of CuAl2, with solid C favoured", "325 to 575 °C": "no growth of CuAl2, with solid Al2O3 favoured", "600 to 625 °C": "no growth of CuAl2, with solid Al2O3 favoured; the co-reactant by itself, from the clean face, goes on depositing its own metal", "650 °C": "growth, off the film's composition, with solid Al2O3 favoured; the co-reactant by itself, from the clean face, goes on depositing its own metal"}}, "one_simulated_cycle": {"about": "Cycle 100 of rev-vdW-DF2's simulation at 400 °C, on each nm². Only the largest amounts are given.", "doses": [{"dose": "Cu(hfac)(vtms)", "gases_given_off_less_taken_up": {"Cu(hfac)(vtms)(g)": -0.042, "vtms(g)": 0.042}, "left_after_its_purge": {"F*": 8.5, "O*": 4.5, "Al*": 1.3, "Cu*": 0.099}, "change_in_solids": {}}, {"dose": "Al(N(CH3)2)3", "gases_given_off_less_taken_up": {"CH3NCH2(g)": 4.3, "AlH(N(CH3)2)2(g)": 4.3, "[Al(N(CH3)2)3]2(g)": -2.3, "Al(N(CH3)2)3(g)": 0.19, "Al(N(CH3)2)2(hfac)(g)": 0.036}, "left_after_its_purge": {"F*": 8.5, "O*": 4.5, "Al*": 1.3, "Cu*": 0.098}, "change_in_solids": {}}, {"dose": "H2", "gases_given_off_less_taken_up": {"HN(CH3)2(g)": 0.096, "H2(g)": -0.083, "HF(g)": 0.05, "CH3NCH2(g)": 0.017, "C2H2(g)": 0.013, "Al(N(CH3)2)3(g)": 0.0073}, "left_after_its_purge": {"F*": 8.4, "O*": 4.5, "Al*": 1.3, "Cu*": 0.096}, "change_in_solids": {"CuAl(s)": 0.036}}], "atoms_still_piling_up_in_each_cycle": {"O": 0.012}}, "simulated_window_up_to_400_°C": {"rev-vdW-DF2": "none", "r²SCAN+rVV10": "none", "optB88-vdW": "none", "RPBE": "none", "agreement": "No functional has one.", "rev-vdW-DF2, if every adsorbate crowds every other": "none"}}